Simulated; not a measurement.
{"formula": "Sc5CoAl4", "space_group": "P4/mmm", "property": "magnetic moments under pressure", "method": {"name": "r²SCAN, from cells of slightly less and more volume with the shape and atoms relaxed, at 0 K", "program": "dft", "known_error": "In our tests of r²SCAN on three strongly magnetic metals, the net moment's fall with pressure was within 12% of the measured one in two of them, but three times too small in YFe₂, and in 29 crystals whose d ln m/d ln V was 1 or more, another meta-GGA found no magnetic order in half, and typically differed by a factor of two in the rest."}, "notes": ["The remaining notes are on the crystal's structure and ground state.", "r²SCAN puts the magnetic metals Cr, Fe and Co too low in energy beside many of their compounds, so one that has been made can seem unstable, most of all where that element is among its competing phases.", "r²SCAN can give a metal moments that are too large, or that the real one lacks, and can choose the wrong order."], "structure": {"cell": {"a": 3.279, "c": 17.245}, "sites": [["Sc", "1a", 0, 0, 0], ["Sc", "2g", 0, 0, 0.207], ["Sc", "2g", 0, 0, 0.4135], ["Co", "1d", 0.5, 0.5, 0.5], ["Al", "2h", 0.5, 0.5, 0.1036], ["Al", "2h", 0.5, 0.5, 0.3103]], "relaxed_in": "r²SCAN", "starting_structure": "a calculated one from the Alexandria database"}, "values": {"log_moment_slope_with_log_volume": 1.0, "hydrostatic_bulk_modulus_GPa": 82.9}, "ground_state": {"method": "r²SCAN", "program": "dft", "energy_above_hull_meV_per_atom": 3, "magnetic_order": "ferromagnetic"}, "notes_on_the_results": {"notes": ["With 2% less and more volume (steps of 0.02 in ln V), and the shape and atoms relaxed, in the same magnetic order, the pressure changes by +1.72 and −1.59 GPa, which is a bulk modulus of 82.9 GPa. Each 1% of volume changes a by 0.21% and c by 0.58%.", "The integral of the spin density's size, which is 0.24 μB per atom, changes by −2.17% when squeezed and by +1.82% when stretched, so d ln m/d ln V is 1.00. The net moment changes by −0.017 and +0.024 μB per formula unit."]}, "run_times": {"this_property": ["r²SCAN relaxation in a fixed cell, 5 runs (10 atoms, 484 k-points, spin-polarised): from 15 s (1 step) to 34 s (4 steps) on 16 vCPUs (AMD EPYC), summing to 1.9 min."]}}